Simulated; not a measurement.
{"formula": "MgGaAl4", "space_group": "Cmmm", "property": "optical response and colour of a metal", "method": {"name": "r²SCAN", "program": "dft", "known_error": "In our tests on 21 metals, its reflectance near 633 nm missed the measured one by 4 percentage points in the median, but by 19 to 28 in copper, TiN and AuAl₂, and in an earlier test by 38 in VN."}, "notes": ["The spectrum is that of independent particles, without local fields or spin–orbit coupling. The free electrons' damping isn't calculated, but taken as 0.1 eV. The transitions between bands are smeared by 0.1 eV, and their lifetimes, which would smooth peaks and dips, are left out.", "A reflectance is a flat surface's at normal incidence, and the colour is that of its mirror reflection in daylight. They and ε are means over polarisations. The film is free-standing and has that mean ε, and the sunlight is AM1.5G. The sphere is far smaller than the wavelength, and a value for a range is a mean over photon energy. The dip is the lowest clear local minimum from 390 to 750 nm, and its place is only rough.", "The lowest plasmon is taken as the first energy at which ε₁ rises through zero with an ε₂ under 2, or under 5 if that zero is sharp. The strongest peak of energy loss can lie far higher. Over 8 eV ε₁ often grazes zero, so the plasmon can be many eV wide, and another zero could have counted. Its energy hasn't been tested against measurement."], "values": {"unscreened_plasma_energy_of_free_electrons_eV": 9.83, "least_unscreened_plasma_energy_over_polarisations_eV": 9.26, "polarisation_of_plasmon_and_onset": "along c", "lowest_plasmon_eV": 14.8, "interband_onset_eV": null, "reflectance_percent": {"450 nm": 89, "550 nm": 87, "633 nm": 85, "650 nm": 84}, "permittivity_at_633_nm": {"ε1": -47, "ε2": 37}, "dip_in_reflectance": {"wavelength_nm": 700, "reflectance_percent": 81}, "interband_ε2": {"0.5 eV": 164, "0.75 eV": 94, "1 eV": 68, "1.25 eV": 43, "1.5 eV": 38, "2 eV": 33, "3 eV": 7.5, "5 eV": 1.4}, "plasmonic_quality_−ε1/ε2_at_633_nm": 1.3, "colour_CIELAB": {"L*": 95, "a*": -1, "b*": -2, "C*": 2}, "sunlight_absorbed_by_an_opaque_piece_percent": 12, "daylight_through_a_10_nm_film_percent": 7, "width_of_hyperbolic_range_eV": 0.0, "absorption_of_a_small_sphere_in_water_um2_per_um3": {"400 to 700 nm": 3.2, "700 to 1350 nm": 1.3}, "mean_interband_ε2_from_800_to_2500_nm": 74}, "structure": {"cell": {"a": 3.958, "b": 12.561, "c": 4.074}, "sites": [["Mg", "2a", 0, 0, 0], ["Ga", "2c", 0.5, 0, 0.5], ["Al", "4i", 0, 0.3292, 0], ["Al", "4j", 0, 0.1699, 0.5]], "relaxed_in": "r²SCAN", "starting_structure": "a calculated one from the Alexandria database"}, "ground_state": {"method": "r²SCAN", "program": "dft", "energy_above_hull_meV_per_atom": 68, "magnetic_order": "none"}, "notes_on_the_results": {"notes": ["The free electrons' plasma energy is 9.83 eV (9.9 along a, 9.3 along b and 10.3 along c). The plasmon is given for light polarised along c, where the crystal conducts best. With the transitions between bands, the lowest plasmon lies at 14.80 eV, where that polarisation's ε₁ rises through zero and ε₂, with the free electrons' part, is 0.05.", "For light polarised along c, the ε₂ of the transitions between bands is already over 1 at 0.3 eV, the lowest energy that is looked at, so no onset is given. A clear window, in which it stays under 1 just above the plasmon, is looked for only where the plasmon lies under 5 eV.", "At 633 nm, depending on the polarisation, it reflects 82% along a, 90% along b and 83% along c, a contrast of 8 points.", "Between 0.5 and 5 eV, a small sphere of it in water absorbs with its most prominent peak at 1.72 eV, where its cross-section for each volume is 2.8 μm² per μm³ and ε is −22 + 35i for the polarisation that absorbs most. By 5 eV that cross-section has risen further, to 29. The sphere's plasmon needs ε₁ near −3.5 and a small ε₂."]}, "run_times": {"this_property": ["r²SCAN single point with independent-particle optics (6 atoms, 576 k-points, 51 bands, k·p interpolation between the k-points): 94 s on 4 vCPUs (AMD EPYC)."]}}